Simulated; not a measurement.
{"material": "amorphous Hf₄₅Mg₃₉Zr₁₆ oxynitride with 7% N", "family": "amorphous high-κ oxides", "design": {"base": "Hf", "second": "Mg", "second_percent": 39, "third": "Zr", "third_percent": 16, "fourth": null, "fourth_percent": 0, "nitrogen": 7}, "nominal_atomic_percent": {"Hf": 17.61, "Mg": 15.26, "N": 4.26, "O": 56.61, "Zr": 6.26}, "method": "One cell of this glass, which learned potentials quenched from the melt and DFT then relaxed. One cell's values scatter about the glass's. Springs kept the hot anions from pairing. So fast a quench leaves more disorder than a real glass has, and the composition may really crystallise or unmix. VASP then calculated the cells in r²SCAN+rVV10 at one k-point, without spin. A learned potential proposes how the ions follow a strain or a field, and directions in which it slides are pinned. That can leave one cell's modulus a fifth too high. The moduli are Voigt's averages, an upper bound. Neighbours are counted within 1.32 times the cation's usual distance to its three nearest anions, and their means are over the cations. The mean bond length averages each kind of bond's median. The formation energy is from the elements' crystals and molecules, with no correction. The electrons' responses are plain r²SCAN's. The spectrum is of independent electrons on a finer mesh, with the empty bands raised by HSE06's shift. Tauc's line is fitted where α is 30,000 to 200,000 per cm, and no gap is given where it ends well below the cells' lowest transitions. The index is at 633 nm, from ε∞ in a finite field, with that spectrum's dispersion.", "check_against_measurements": {"summary": "Against measurements on dense films and bulk glasses of oxides and oxynitrides, this method's mean error, and its root-mean-square error in a change, were: density 1% low and 5% (45 cases); Young's modulus 18% low and 21% (29 cases); index 1% high and 3% (34 cases); dielectric constant κ 3% low and 37% (76 cases); Tauc gap 13% low and 23% (31 cases, and 1 with no value). Over amorphous materials of all sorts, they were 1% high and 2% for 50 bond lengths, and 1% high and 13% for 53 coordination numbers. No formation energy or thermal conductivity was compared.", "properties": {"density": {"bar": "met", "least_change_taken_as_resolved": "12%"}, "Young's modulus": {"bar": "missed, with an error in a change of 21% (23% among films), against a bar of 11% and 64% for predicting no change", "least_change_taken_as_resolved": "26%"}, "refractive index": {"bar": "missed, with an error in a change of 4.1% among films, against a bar of 3.5% and 19% for predicting no change", "least_change_taken_as_resolved": "7%"}, "dielectric constant κ": {"bar": "missed, with an error in a change of 37% (45% among films), against a bar of 15% and 90% for predicting no change", "least_change_taken_as_resolved": "57%"}, "Tauc gap": {"bar": "missed, with an error in a change of 23%, against a bar of 9% and 39% for predicting no change", "least_change_taken_as_resolved": "26%"}, "mean bond length": {"bar": "missed, with an error in a change of 2.7% among films, against a bar of 2% and 22% for predicting no change", "least_change_taken_as_resolved": "4%"}, "mean coordination number": {"bar": "missed, with an error in a change of 13% (15% among films), against a bar of 10% and 69% for predicting no change", "least_change_taken_as_resolved": "17%"}}}, "atoms_in_the_cell": {"Hf": 17, "Mg": 15, "N": 4, "O": 55, "Zr": 6}, "density_g_per_cm3": 6.903, "youngs_modulus_gpa": 158.152, "mean_coordination": 5.763, "mean_bond_length_angstrom": 2.091, "formation_energy_ev_per_atom": -3.345, "bulk_modulus_gpa": 136.907, "shear_modulus_gpa": 60.48, "failures": [], "structure_from_the_learned_potential": {"cubic_cell_side_angstrom": 10.558, "positions_angstrom": {"Hf": [[3.877, 0.181, 4.576], [4.589, 4.961, 2.736], [4.086, 2.806, 7.406], [0.295, 4.915, 0.456], [1.528, 8.385, 4.718], [1.691, 10.502, 1.98], [3.45, 5.849, 5.516], [6.869, 4.813, 5.359], [7.129, 6.724, 0.173], [9.263, 6.84, 5.088], [5.618, 5.566, 8.243], [7.283, 1.71, 4.325], [8.826, 9.44, 9.899], [7.75, 4.31, 2.229], [1.307, 8.213, 10.123], [1.393, 1.589, 6.288], [6.671, 1.446, 9.882]], "Mg": [[8.623, 4.07, 9.567], [0.39, 9.435, 7.41], [9.817, 3.799, 4.845], [1.805, 2.94, 3.162], [7.307, 9.379, 2.411], [3.499, 5.609, 10.311], [4.737, 1.769, 2.108], [3.83, 8.079, 2.214], [9.384, 9.928, 4.696], [6.012, 10.175, 7.316], [8.754, 6.735, 8.157], [1.728, 5.954, 2.836], [3.324, 7.999, 7.793], [10.075, 8.087, 2.127], [3.419, 2.83, 10.434]], "N": [[2.524, 1.717, 8.244], [5.375, 5.964, 4.496], [1.962, 7.071, 6.43], [7.535, 6.515, 6.31]], "O": [[2.28, 6.675, 9.155], [8.336, 0.342, 3.242], [2.904, 9.437, 3.344], [4.151, 3.491, 1.505], [2.126, 1.128, 0.188], [4.426, 4.117, 9.116], [10.209, 0.457, 6.248], [4.64, 6.753, 7.002], [9.913, 2.96, 0.103], [0.047, 9.542, 0.671], [3.444, 6.191, 1.625], [3.547, 1.838, 5.703], [8.798, 2.795, 3.194], [2.989, 1.311, 2.946], [4.653, 9.311, 8.471], [9.999, 0.496, 8.989], [2.926, 7.113, 3.975], [10.245, 5.375, 6.142], [7.347, 2.758, 0.906], [5.647, 8.459, 2.886], [2.809, 9.138, 0.668], [5.234, 6.597, 9.955], [10.181, 8.224, 8.828], [8.279, 8.187, 1.149], [7.722, 2.661, 8.673], [5.592, 0.874, 3.615], [7.453, 0.508, 5.954], [8.064, 8.333, 4.123], [2.097, 10.189, 5.725], [2.688, 4.379, 6.849], [0.029, 2.66, 7.588], [7.425, 5.479, 9.082], [0.849, 2.719, 4.841], [5.104, 9.429, 5.624], [3.006, 4.509, 3.945], [0.231, 6.983, 3.694], [7.613, 8.01, 9.221], [5.245, 1.337, 8.238], [8.737, 5.327, 0.772], [0.709, 6.844, 0.996], [10.205, 8.461, 5.856], [8.463, 5.23, 3.96], [0.347, 9.545, 3.343], [5.591, 4.079, 6.737], [2.008, 9.417, 8.592], [8.143, 3.022, 5.765], [4.835, 1.156, 0.21], [7.554, 0.05, 8.583], [0.442, 1.505, 2.193], [1.822, 3.988, 10.052], [6.273, 3.526, 3.609], [7.809, 0.223, 0.613], [0.765, 4.364, 2.263], [10.134, 5.376, 8.982], [6.32, 5.634, 1.756]], "Zr": [[0.777, 2.008, 9.438], [9.156, 1.542, 1.649], [3.546, 0.1, 9.337], [8.729, 1.47, 7.34], [1.159, 5.524, 7.574], [6.125, 7.864, 4.776]]}}, "structure_relaxed_by_dft": {"cubic_cell_side_angstrom": 10.55, "positions_angstrom": {"Hf": [[3.859, 0.18, 4.571], [4.586, 4.961, 2.723], [4.095, 2.807, 7.404], [0.291, 4.919, 0.463], [1.528, 8.369, 4.725], [1.684, 10.489, 1.977], [3.443, 5.829, 5.509], [6.866, 4.802, 5.347], [7.126, 6.724, 0.178], [9.255, 6.84, 5.084], [5.628, 5.578, 8.231], [7.277, 1.699, 4.318], [8.827, 9.434, 9.886], [7.743, 4.313, 2.233], [1.313, 8.214, 10.106], [1.396, 1.602, 6.282], [6.672, 1.445, 9.881]], "Mg": [[8.614, 4.066, 9.572], [0.384, 9.447, 7.409], [9.812, 3.808, 4.831], [1.805, 2.937, 3.16], [7.306, 9.362, 2.424], [3.5, 5.604, 10.292], [4.724, 1.757, 2.109], [3.824, 8.073, 2.205], [9.387, 9.918, 4.688], [6.004, 10.169, 7.315], [8.753, 6.729, 8.153], [1.732, 5.943, 2.835], [3.321, 7.994, 7.784], [10.073, 8.074, 2.119], [3.417, 2.828, 10.422]], "N": [[2.527, 1.718, 8.244], [5.375, 5.952, 4.483], [1.955, 7.059, 6.42], [7.508, 6.509, 6.305]], "O": [[2.285, 6.676, 9.144], [8.325, 0.335, 3.241], [2.895, 9.421, 3.34], [4.144, 3.479, 1.506], [2.118, 1.131, 0.194], [4.426, 4.11, 9.103], [10.193, 0.472, 6.225], [4.63, 6.752, 6.99], [9.909, 2.963, 0.115], [0.051, 9.537, 0.667], [3.434, 6.188, 1.615], [3.544, 1.839, 5.7], [8.791, 2.794, 3.192], [2.981, 1.305, 2.949], [4.656, 9.298, 8.478], [10.014, 0.474, 8.956], [2.938, 7.105, 3.977], [10.227, 5.371, 6.149], [7.348, 2.758, 0.9], [5.638, 8.451, 2.88], [2.809, 9.135, 0.664], [5.233, 6.591, 9.941], [10.18, 8.21, 8.821], [8.276, 8.186, 1.146], [7.722, 2.66, 8.669], [5.582, 0.875, 3.623], [7.428, 0.501, 5.953], [8.057, 8.325, 4.126], [2.085, 10.188, 5.718], [2.676, 4.364, 6.846], [0.036, 2.662, 7.585], [7.426, 5.475, 9.088], [0.848, 2.729, 4.835], [5.078, 9.426, 5.629], [2.997, 4.506, 3.933], [0.235, 6.967, 3.695], [7.611, 8.005, 9.208], [5.246, 1.34, 8.233], [8.733, 5.336, 0.782], [0.715, 6.846, 0.997], [10.198, 8.457, 5.861], [8.467, 5.23, 3.955], [0.335, 9.528, 3.333], [5.582, 4.084, 6.725], [2.007, 9.411, 8.576], [8.147, 3.011, 5.755], [4.84, 1.148, 0.217], [7.551, 0.05, 8.581], [0.447, 1.508, 2.204], [1.825, 4.003, 10.046], [6.271, 3.528, 3.602], [7.825, 0.23, 0.607], [0.749, 4.36, 2.275], [10.128, 5.37, 8.991], [6.312, 5.634, 1.752]], "Zr": [[0.774, 2.01, 9.431], [9.155, 1.543, 1.651], [3.547, 0.1, 9.332], [8.715, 1.471, 7.326], [1.153, 5.507, 7.584], [6.11, 7.856, 4.783]]}}, "run_times": ["melt and quench on the learned potential PET-MAD-S 1.6, 6 runs (97 to 100 atoms): 3,234 to 8,465 s each on 4 vCPUs (AMD EPYC, Intel Xeon).", "r²SCAN+rVV10 relaxation in VASP, 6 runs (97 to 100 atoms): 258 to 618 s each on 16 vCPUs (AMD EPYC, Intel Xeon).", "r²SCAN response to a field in VASP, 4 runs (97 to 100 atoms): 712 to 1,078 s each on 16 vCPUs (AMD EPYC, Intel Xeon).", "r²SCAN+rVV10 force constants in VASP, 4 runs (97 to 100 atoms): 459 to 1,037 s each on 16 vCPUs (AMD EPYC).", "r²SCAN+rVV10 elastic constants in VASP, 6 runs (97 to 100 atoms): 691 to 2,166 s each on 16 vCPUs (AMD EPYC, Intel Xeon).", "HSE06 levels in VASP, 4 runs (97 to 100 atoms): 142 to 445 s each on 16 vCPUs (AMD EPYC, Intel Xeon).", "r²SCAN optical spectrum in VASP, 4 runs (97 to 100 atoms): 429 to 649 s each on 16 vCPUs (AMD EPYC, Intel Xeon)."]}